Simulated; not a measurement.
{"formula": "Mg2Cd3TeS4", "space_group": "I-4m2", "property": "point defect", "of": {"defect": "Te vacancy"}, "method": {"name": "DD-RSH-CAM supercell at one k-point, with the atoms held where r²SCAN+rVV10 left them after a search in PBEsol, and corrected for its size", "program": "VASP 6.6.1, with our DFT code for the band gap and the permittivities, and pydefect 0.10.1 for the correction", "known_error": "Seven anion vacancies' levels were 0.2 eV from measured ones on average."}, "notes": ["Charges from +2 to −2 were calculated, in a supercell of 90 atoms whose images lie 12.6 Å apart. There, at one mean-value k-point, away from Γ, VASP relaxed 13 defect structures with PBEsol, and then, with r²SCAN+rVV10, the best at each charge that the defect held. A relaxation stops, often at its first step in the second functional, once it is predicted to gain under 4 meV more in the first or 8 meV in the second, and that gain is counted. One that runs out of steps may have up to 50 meV left. The size correction (after Kumagai and Oba) uses a static permittivity of 8.2 to 8.3 by axis.", "The remaining notes are on the crystal's structure and ground state.", "The gap in r²SCAN+rVV10 is typically 20 to 30% too narrow, by our tests."], "structure": {"cell": {"a": 4.211, "c": 28.906}, "sites": [["Mg", "4e", 0, 0, 0.4066], ["Cd", "2a", 0, 0, 0], ["Cd", "4e", 0, 0, 0.1875], ["Te", "2c", 0, 0.5, 0.25], ["S", "4f", 0, 0.5, 0.0495], ["S", "4f", 0, 0.5, 0.6375]], "relaxed_in": "r²SCAN+rVV10", "starting_structure": "a calculated one, made by putting other elements into a structure from the Materials Project or the Crystallography Open Database and relaxing it with the learned potential PET-OMat"}, "values": {"host_band_gap_eV": 2.31, "stable_charges": [2, 0, -1, -2], "transition_levels": [{"charges": "+2/0", "above_valence_band_eV": 0.97, "below_conduction_band_eV": 1.34}, {"charges": "0/-1", "above_valence_band_eV": 1.65, "below_conduction_band_eV": 0.65}, {"charges": "-1/-2", "above_valence_band_eV": 1.95, "below_conduction_band_eV": 0.36}]}, "ground_state": {"method": "r²SCAN+rVV10", "program": "our DFT code", "energy_above_hull_meV_per_atom": 51, "magnetic_order": "none"}, "notes_on_the_results": {"notes": ["VASP then ran DD-RSH-CAM on five of the defect's structures and on the perfect cell, with the atoms held. Those are the states that were stable in r²SCAN or might become so, and the hybrid hasn't tested any other charge. The valence-band top is the perfect cell's highest level, moved by r²SCAN's step from its k-point to the true top, and the gap of 2.3 eV is DD-RSH-CAM's by our DFT code. These values leave out spin–orbit coupling, which narrows the ground state's gap by 0.09 eV. DD-RSH-CAM's share of exact exchange falls from 100% at short range to 19% at long range, which is the inverse of the crystal's electronic permittivity, and is half way between at 0.4 Å.", "As the Fermi level rises through the gap, the defect's charge goes from +2 to 0, then −1, then −2. (+2/0) lies 0.97 eV above the valence-band top and 1.34 eV below the conduction-band bottom. It takes more than one electron at once (negative U), and there the charge +1 lies 0.21 eV higher. (0/−1) lies 1.65 eV above the valence-band top and 0.65 eV below the conduction-band bottom. (−1/−2) lies 1.95 eV above the valence-band top and 0.36 eV below the conduction-band bottom.", "Counting from the valence-band top, the study from r²SCAN+rVV10's energies, in HSE06's gap of 1.8 eV, has (+2/0) at 0.42 eV; (0/−1) at 1.07 eV; (−1/−2) at 1.47 eV. That puts (+2/0) 1.35 eV, (0/−1) 0.70 eV and (−1/−2) 0.30 eV below HSE06's conduction-band bottom.", "At a charge of +2, its 4 nearest Cd (at first 2.77 Å away) move about 0.45 Å outwards. At a charge of 0, its 4 nearest Cd (at first 2.77 Å away) move by up to 0.1 Å outwards and 0.7 Å inwards. At a charge of −1, with one unpaired electron and 59% of the atoms' spin on four Cd, its 4 nearest Cd (at first 2.77 Å away) move about 0.65 Å inwards. At a charge of −2, its 4 nearest Cd (at first 2.77 Å away) move about 0.6 Å inwards."]}, "run_times": {"this_property": ["Our DFT code, r²SCAN DFPT permittivity and Born charges with their ground state (10 atoms, 128 k-points, further k-points of its own for the field's response): 3.4 min on 4 vCPUs (Intel Xeon Platinum 8488C).", "Our DFT code, RPA@r²SCAN dielectric matrix at one q-point with its ground state (10 atoms, 9 k-points, 1,069 empty bands, 150 eV screening cutoff): 57 s on 16 vCPUs (AMD EPYC).", "Our DFT code, DD-RSH-CAM single point (10 atoms, 81 k-points): 75 s on 16 vCPUs (AMD EPYC).", "Our DFT code, DD-RSH-CAM's screened stand-in single point with band energies (10 atoms, 81 k-points, bands at 1 k-point): 1.7 min on 16 vCPUs (AMD EPYC).", "Our DFT code, r²SCAN single point, 2 runs (10 atoms): 8 s (49 k-points) and 33 s (243 k-points) on 4 vCPUs (Intel Xeon).", "Our DFT code, r²SCAN single point with band energies, 2 runs (10 atoms, 49 k-points): 5 s (bands at 8 k-points) and 15 s (bands at 34 k-points) on 4 vCPUs (AMD EPYC).", "Our DFT code, HSE06 single point with band energies (10 atoms, 81 k-points, bands at 1 k-point): 97 s on 16 vCPUs (AMD EPYC).", "Our DFT code, r²SCAN single point with band energies (10 atoms, 81 k-points, bands at 4 k-points): 11 s on 4 vCPUs (AMD EPYC).", "Our DFT code, r²SCAN DFPT Γ-point phonons, permittivity and Born charges with their ground state (10 atoms, 81 k-points, 200-point k-mesh for the density and further k-points of its own for the field's response): 67 s on 16 vCPUs (AMD EPYC).", "pydefect, finite-size charge corrections, 18 runs: 2 to 3 s each on 4 vCPUs (AMD EPYC), summing to 46 s.", "Its runs, timed or not, include those on the perfect crystal, and the semilocal search for the defect's structures."]}}